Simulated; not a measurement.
{"formula": "LaZn3Ti4O12", "space_group": "Im-3", "property": "magnetic moments under pressure", "method": {"name": "r²SCAN+U (U = 1.4 eV on Ti), from cells of slightly less and more volume with the shape and atoms relaxed, at 0 K", "program": "dft", "known_error": "In our tests of r²SCAN on three strongly magnetic metals, the net moment's fall with pressure was within 12% of the measured one in two of them, but three times too small in YFe₂, and in 29 crystals whose d ln m/d ln V was 1 or more, another meta-GGA found no magnetic order in half, and typically differed by a factor of two in the rest."}, "notes": ["The remaining notes are on the crystal's structure and ground state.", "r²SCAN+U can choose the wrong magnetic order, or give one to a crystal that really has none."], "caution": "Some of these results are doubtful; see the notes after them.", "structure": {"cell": {"a": 7.513}, "sites": [["La", "2a", 0, 0, 0], ["Zn", "6b", 0, 0.5, 0.5], ["Ti", "8c", 0.25, 0.25, 0.25], ["O", "24g", 0, 0.1827, 0.3005]], "relaxed_in": "r²SCAN+U (U = 1.4 eV on Ti)", "starting_structure": "a calculated one from the Open Quantum Materials Database"}, "values": {"log_moment_slope_with_log_volume": 0.59, "hydrostatic_bulk_modulus_GPa": 218}, "ground_state": {"method": "r²SCAN+U", "program": "dft", "energy_above_hull_meV_per_atom": 60, "magnetic_order": "ferromagnetic"}, "notes_on_the_results": {"notes": ["With 2% less and more volume (steps of 0.02 in ln V), and the shape and atoms relaxed, in the same magnetic order, the pressure changes by +4.55 and −4.17 GPa, which is a bulk modulus of 218 GPa.", "The integral of the spin density's size, which is 0.07 μB per atom, changes by −1.14% when squeezed and by +1.20% when stretched, so d ln m/d ln V is 0.59. The net moment doesn't change.", "Its elastic constants didn't settle whether the structure is mechanically stable, and these results are for it with its symmetry kept.", "The remaining notes are on the crystal's structure and ground state.", "The Ti ions lie on a symmetry axis and, by a rough count from the net moment, may have their d level partly filled, and no run started from a Jahn–Teller distortion that alternates from ion to ion. So r²SCAN+U could have missed a gap that needs such a distortion, or an order of the orbitals or charges.", "The ground state's Fermi level lies about 0.8 eV above a gap of about 2.1 eV, with 1 electron between them for every 20 atoms.", "The crystal comes out as a metal with its U, which suits insulators: a U favours moments, and an order of charges or orbitals that would open a gap can be missed."]}, "run_times": {"this_property": ["r²SCAN+U relaxation in a fixed cell, 3 runs (20 atoms, 8×8×8 k-mesh, spin-polarised): from 26 s (2 steps) to 62 s (3 steps) on 16 vCPUs (Intel Xeon), summing to 2.5 min."]}}